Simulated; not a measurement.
{"formula": "Ti3VN4", "space_group": "Pm-3m", "property": "plasma frequency and Fermi velocity", "method": {"name": "r²SCAN", "program": "The DFT code and BoltzTraP2 26.3.1", "known_error": "In our tests on 28 metals, its plasma frequencies missed the measured ones by 13% in the median and were mostly too high, most of all in the magnets Fe and FeSn, at 1.7 and 2.6 times the measured."}, "notes": ["BoltzTraP2 interpolated the bands from 328 irreducible k-points. The sums over the Fermi surface are at 300 K, without spin–orbit coupling. The plasma frequency is Drude's, unscreened. All electrons are taken to have one mean free path λ, which isn't calculated. Correlations that make electrons heavier are left out.", "These are the figures of the magnetic order that is given, and can change much with that order.", "The remaining notes are on the crystal's structure and ground state.", "r²SCAN can give a metal moments that are too large, or that the real one lacks, and can choose the wrong order."], "structure": {"cell": {"a": 4.22}, "sites": [["Ti", "3c", 0, 0.5, 0.5], ["V", "1a", 0, 0, 0], ["N", "1b", 0.5, 0.5, 0.5], ["N", "3d", 0.5, 0, 0]], "relaxed_in": "r²SCAN", "starting_structure": "an ordered model of a disordered alloy, made by putting other elements into a structure from the Materials Project or the Crystallography Open Database and relaxing it with the learned potential PET-OMat"}, "values": {"plasma_frequency_eV": 3.52, "rms_fermi_velocity_1e5_m_per_s": 3.89, "resistivity_times_mean_free_path_1e-16_ohm_m2": 16.2}, "ground_state": {"method": "r²SCAN", "program": "dft", "energy_above_hull_meV_per_atom": 1, "magnetic_order": "antiferromagnetic"}, "run_times": {"this_property": ["r²SCAN single point with band energies, 7 runs (16 atoms, 9×9×9 k-mesh, spin-polarised): from 7 s (bands at 29 k-points) to 27 s (bands at 320 k-points) on 16 vCPUs (AMD EPYC), summing to 2.1 min.", "BoltzTraP2, band interpolation and Boltzmann transport, 4 runs (16 atoms, 14 bands): from 5 s (56 irreducible k-points) to 9 s (328 irreducible k-points) on 4 vCPUs (AMD EPYC), summing to 27 s.", "Together these used 36 vCPU-minutes."]}}